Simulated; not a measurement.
{"formula": "La2CrC2", "space_group": "P4_2/mnm", "property": "magnetic moments under pressure", "method": {"name": "r²SCAN, from cells of slightly less and more volume with the shape and atoms relaxed, at 0 K", "program": "dft", "known_error": "In our tests of r²SCAN on three strongly magnetic metals, the net moment's fall with pressure was within 12% of the measured one in two of them, but three times too small in YFe₂, and in 29 crystals whose d ln m/d ln V was 1 or more, another meta-GGA found no magnetic order in half, and typically differed by a factor of two in the rest."}, "notes": ["The remaining notes are on the crystal's structure and ground state.", "r²SCAN puts the magnetic metals Cr, Fe and Co too low in energy beside many of their compounds, so one that has been made can seem unstable, most of all where that element is among its competing phases.", "r²SCAN can give a metal moments that are too large, or that the real one lacks, and can choose the wrong order."], "values": {"log_moment_slope_with_log_volume": 3.43, "hydrostatic_bulk_modulus_GPa": 96.8}, "structure": {"cell": {"a": 5.642, "c": 10.706}, "sites": [["La", "8j", 0.193, 0.193, 0.3445], ["Cr", "4f", 0.1726, 0.1726, 0], ["C", "4c", 0, 0.5, 0], ["C", "4e", 0, 0, 0.1311]], "relaxed_in": "r²SCAN", "starting_structure": "a guess, made by putting other elements into a known structure and scaling its cell"}, "ground_state": {"method": "r²SCAN", "program": "dft", "energy_above_hull_meV_per_atom": 137, "magnetic_order": "ferromagnetic"}, "notes_on_the_results": {"notes": ["With 2% less and more volume (steps of 0.02 in ln V), and the shape and atoms relaxed, in the same magnetic order, the pressure changes by +2.03 and −1.84 GPa, which is a bulk modulus of 96.8 GPa. Each 1% of volume changes a by 0.30% and c by 0.40%.", "The integral of the spin density's size, which is 0.40 μB per atom, changes by −6.97% when squeezed and by +6.75% when stretched, so d ln m/d ln V is 3.43. The net moment changes by −0.033 and +0.029 μB per formula unit."]}, "run_times": {"this_property": ["r²SCAN relaxation in a fixed cell, 5 runs (20 atoms, 294 k-points, spin-polarised): from 51 s (3 steps) to 93 s (4 steps) on 16 vCPUs (Intel Xeon), summing to 5.6 min."]}}